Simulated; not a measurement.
{"formula": "Y2Ti2O7", "space_group": "Fd-3m", "property": "the gap, split-off energies, and Rashba and valley splittings of an insulator", "method": {"name": "a study of the band edges with spin–orbit coupling, starting from the crystal as relaxed in r²SCAN", "program": "dft", "settings": {"functional": "r2SCAN"}, "run_in": "r²SCAN with spin–orbit coupling", "as_run": ["The DFT code calculated the crystal again in r²SCAN with spin–orbit coupling, self-consistently and with no atom moved."], "in_general": "The DFT code finds the band edges self-consistently with spin–orbit coupling, on the ground state's structure. A Rashba or other linear coefficient is half the slope at which the spins' branches part, from where time reversal joins them. In r²SCAN, split-off energies lie typically 5% under the measurements in Carrier and Wei (arXiv:cond-mat/0403409). One giant Rashba splitting matches Sakano's photoemission (arXiv:1205.3005). The gaps are too narrow. The DFT code gives the levels and spins. Our own scripts take their differences and slopes, and take the crystal field out of a split-off energy by Hopfield's model."}, "notes": ["The DFT code calculated the crystal again in r²SCAN with spin–orbit coupling, self-consistently and with no atom moved.", "The crystal has an inversion, which with time reversal keeps every level twofold, so no band's spins are split."], "structure": {"origin_choice": 2, "cell": {"a": 10.095}, "sites": [["Y", "16c", 0, 0, 0], ["Ti", "16d", 0.5, 0.5, 0.5], ["O", "8a", 0.125, 0.125, 0.125], ["O", "48f", 0.4204, 0.125, 0.125]], "relaxed_in": "r²SCAN", "starting_structure": "a measured one from the Crystallography Open Database"}, "values": {"band_gap_with_spin–orbit_coupling_in_r²SCAN_in_eV": 3.28, "split-off_energy_of_the_valence_edge_in_r²SCAN_in_eV": null, "spin_splitting_at_the_valence_edge_in_r²SCAN_in_meV": 0, "linear_coefficient_of_the_valence_edge's_spin_splitting_in_r²SCAN_in_eV_Å": 0, "share_of_Rashba's_pattern_in_the_valence_edge's_spins_in_r²SCAN_in_%": 0, "share_of_the_valence_edge's_spins_on_one_axis_in_r²SCAN_in_%": null, "overall_share_of_the_valence_edge's_spins_on_one_axis_in_r²SCAN_in_%": null, "split-off_energy_of_the_conduction_edge_in_r²SCAN_in_eV": null, "spin_splitting_at_the_conduction_edge_in_r²SCAN_in_meV": 0, "linear_coefficient_of_the_conduction_edge's_spin_splitting_in_r²SCAN_in_eV_Å": 0, "share_of_Rashba's_pattern_in_the_conduction_edge's_spins_in_r²SCAN_in_%": 0, "share_of_the_conduction_edge's_spins_on_one_axis_in_r²SCAN_in_%": null, "overall_share_of_the_conduction_edge's_spins_on_one_axis_in_r²SCAN_in_%": null, "valley_splitting_of_the_valence_edge_in_r²SCAN_in_meV": 0}, "notes_on_the_results": {"notes": ["Band gap with the coupling: 3.28 eV, indirect, from X to Γ, against 3.28 eV without it. At the conduction edge's k-point the direct gap is only 2.0 meV wider.", "Without the coupling, neither edge is a threefold level that lies clear of the other bands, so no split-off energy is given."]}, "run_times": {"this_calculation": ["r²SCAN+SOC single point with band energies (22 atoms, 4×4×4 k-mesh, with a search for the band edges over many further k-points): 59 s on 16 vCPUs (AMD EPYC)."]}}